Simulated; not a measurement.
{"formula": "BiFeIrO6", "space_group": "P-31c", "property": "magnetic ground state among collinear orders", "method": {"name": "r²SCAN", "program": "The DFT code, and the DFT code for spin–orbit coupling, in r²SCAN's locally collinear form", "known_error": "On oxides and halides that come out as metals without a U in our tests, it told rightly whether a magnet has a net moment or is an antiferromagnet in 25 of 44, and gave moments to 32 of 38 that have no magnetic order. Its competing phases and elements may have used any of our builds. Put on one zero, their energies agreed within 0.13 meV per atom in nine of ten, but about one magnetic run in fifty ended in another state."}, "notes": ["The moments are spins alone, and a site's is that within a sphere whose radius is about 0.4 of its atom's shortest bond. That holds only a third to three quarters of a 4d or 5d ion's spin.", "The values with spin–orbit coupling rest on a further run, with no atom moved and the spins started along c. All the others leave it out.", "In our tests r²SCAN made most magnetic metals' net moments too large, a few by over half. A weak moment can be several times too large, and even a large one may not be real.", "Without a U, r²SCAN can turn an insulating oxide or halide with moments into a metal.", "The magnetic orders were compared without spin–orbit coupling, which is strong on Ir, and can change which is lowest."], "caution": "Some of these results are doubtful; see the notes after them.", "values": {"magnetic_order": "ferrimagnetic", "kind_of_order_is_decided_in_this_method": true, "net_moment_μB_per_formula_unit": 1.0, "magnetisation_T": 0.11, "site_moments_μB": {"Fe": [3.87, -3.87], "Ir": 0.44, "O": [0.15, -0.03]}, "spin_polarisation_at_fermi_level_percent": -96, "whole_band_gap_of_the_insulating_spin_eV": 0.29, "with_spin_orbit": {"sizes_of_spin_moments_μB": {"Fe": 3.88, "Ir": 0.34, "O": {"from": 0.05, "to": 0.14}}, "net_spin_moment_μB_per_formula_unit": 0.77}, "without_it_on_the_same_k_points": {"sizes_of_spin_moments_μB": {"Fe": 3.88, "Ir": 0.44, "O": {"from": 0.03, "to": 0.15}}, "net_spin_moment_μB_per_formula_unit": 1.0}, "list_of_orders": [{"order": "the ground state's order (spins opposed in half of the Fe–Ir pairs at 3.74 Å, all of the Fe–Fe pairs at 4.22 Å and none of the Ir–Ir pairs at 5.23 Å)", "energy_meV_per_magnetic_atom": -10.4}, {"order": "spins opposed in half of the Fe–Ir pairs at 3.74 Å, all of the Fe–Fe pairs at 4.22 Å and all of the Ir–Ir pairs at 5.23 Å", "energy_meV_per_magnetic_atom": -5.7}, {"order": "parallel spins (0.6 μB on Ir)", "energy_meV_per_magnetic_atom": 0}, {"order": "Fe opposed to Ir (spins opposed in all of the Fe–Ir pairs at 3.74 Å, none of the Fe–Fe pairs at 4.22 Å and none of the Ir–Ir pairs at 5.23 Å) (0.3 μB on Ir)", "energy_meV_per_magnetic_atom": 11.2}]}, "structure": {"cell": {"a": 5.337, "c": 8.431}, "sites": [["Bi", "2c", "1/3", "2/3", 0.25], ["Fe", "2b", 0, 0, 0], ["Ir", "2d", "2/3", "1/3", 0.25], ["O", "12i", 0.0323, 0.3497, 0.6238]], "relaxed_in": "r²SCAN", "starting_structure": "a calculated one from the Alexandria database"}, "ground_state": {"method": "r²SCAN", "program": "The DFT code, and the DFT code for spin–orbit coupling, in r²SCAN's locally collinear form", "energy_above_hull_meV_per_atom": 141}, "notes_on_the_results": {"notes": ["By their coarse meshes of k-points, the list's energies can be several meV off.", "The polarisation is averaged over about 0.1 eV, and is negative since it favours the minority spin.", "Spins are opposed in half of the Fe–Ir pairs at 3.73 Å and in all of the Fe–Fe pairs at 4.22 Å.", "This is the lowest state found from 14 collinear starts. The list's distances and energies, per Fe or Ir atom, are from rougher runs with fewer k-points, on the structure relaxed from parallel spins. With the two compared states relaxed and with the full k-points, this state lies 11.8 meV per Fe or Ir atom below parallel spins. The list leaves out further states, from +7.3 up.", "The Ir ions lie on a symmetry axis and, by a rough count from the net moment, may have their d level partly filled. Uniform strains that split it led to no clearly lower state, but no run started from a Jahn–Teller distortion that alternates from ion to ion. So r²SCAN could have missed a gap that needs such a distortion, or an order of the orbitals or charges.", "It is a half-metal, with its gap in the majority spin.", "Spin–orbit coupling takes the ground state's density of states at the Fermi level from 0.25 to 0.36 per eV per atom.", "With spin–orbit coupling, Ir's spin density can point many ways within each atom, and r²SCAN has no unique form for that. The run with it takes the locally collinear form, which follows the spin's direction at each point. The gap and Ir's spin can depend strongly on that choice, and on the code. The projected form, which is the DFT code's default and takes only the spin along one axis, tends to give narrower gaps, and the multicollinear form wider ones. None is known to be the most accurate.", "The integral of the spin density's size, whatever its direction, is 5.31 μB per formula unit with the coupling and 5.47 without it."]}}